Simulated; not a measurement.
{"subject": "Segregation of Ti to the coherent interface of Rh(111) with Ru(0001)", "series": ["Guests at the coherent interface of Rh(111) with Ru(0001), in which the guest changes", "Ti at the interfaces of Rh (fcc), in which the other material or the faces that meet changes"], "method": "Plane-wave PAW r²SCAN, at a cutoff of 450 eV, with no spin–orbit coupling, zero-point energy or entropy. The periodic cell has 132 sites and one guest for every 0.75 nm² of the interface, 9.3 Å from its images. Its size is fixed, and its second interface, whose atoms are held, is 15.4 Å away across the Rh. The learned potential PET-MAD proposed forms at the interface from 16 starts. r²SCAN relaxed 2 of those forms, mostly the likeliest to be lowest. The perfect crystal, in a cell of 108 sites, was searched likewise. The starts had the guest both on sites and in holes, and an atom that it replaces goes to the perfect crystal. A guest beside a vacancy wasn't tried, and a large one may lie lower there. Nor was it tried on the sites of the Ru or inside that, where it may lie lower. Relaxations ran to 0.015 eV/Å, looser than the program's default, on 6 k-points with a Gaussian smearing of 0.25 eV. Each energy is a single point on 33 k-points, at a smearing of 0.15 eV, with a search for lower electronic states, extrapolated to no smearing. In those the program solves a few k-points and interpolates to the rest, which isn't its default, and the search's trials take a coarser mesh. The other cells' meshes are about as dense. The other methods are such single points on r²SCAN's lowest structures, scaled to their own volume of Rh: PBEsol (360 eV, lengths × 0.9943) and RPBE (360 eV, lengths × 1.0142). Neighbours are an element's atoms up to 1.25 times as far as its nearest. A segregation energy is a form's energy less that of the guest's lowest form in the perfect crystal, so a negative one means that the interface binds it. Whether the guest would dissolve or precipitate isn't tested.", "known_errors": "In our tests on 6 cases at interfaces, twice the area moved the lowest segregation energy by 0.04 eV on average (8% of the mean size, and at most 0.11 eV), and the change in the work of separation by 0.07 eV on average (8% of the mean size, and at most 0.18 eV). Harder searches on other potentials found a form over 0.05 eV lower, in the bulk or at the interface, in none of 20 random cases, and on the faces in 4 of 20. None of those tests had a compound wire or SiO2. ", "lab_check": "Too few measurements could be compared to pass or fail our segregation energies at interfaces. Against the only one, a loosely measured enthalpy at Al's interface with Al₂O₃, r²SCAN bound the guest too weakly, by 57% of the measured size.", "clean_interface": {"method": "r²SCAN", "surface_cells_of_wire_and_partner": [1, 1], "angle_between_their_shortest_lattice_vectors_deg": 0.0, "wire_strain_percent": 0, "partner_principal_strains_percent": [-0.6, -0.6], "wire_thickness_A": 15.4, "partner_thickness_A": 8.5, "wire_atoms_in_a_full_layer": 12, "wire_atoms_added_at_the_interface": 0, "wires_outer_layers": [{"atoms": 12, "spacing_from_the_partners_first_layer_A": 2.16}], "pairs_across_the_interface": {"Rh-Ru": {"shortest_A": 2.66, "within_3.46_A": {"pairs_per_nm2": 48.0, "mean_A": 2.66}}}, "work_of_separation_J_m2": 5.1, "work_of_parting_one_layer_within_the_wire_J_m2": 4.34, "found_by": "learned potentials' searches over translations and the number of the wire's atoms, with the lowest forms relaxed in r²SCAN. The orientation and termination were chosen, and the interface was kept sharp."}, "in_the_perfect_crystal": [{"form": "in place of Rh", "r²SCAN": {"site_without_the_guest": {"neighbours": "12 Rh at a mean 2.69 Å", "Voronoi_volume_A3": 13.7}, "guest_to_neighbours_A": {"Rh": [2.67, 2.68, 2.68, 2.68, 2.68, 2.68, 2.68, 2.68, 2.68, 2.68, 2.68, 2.68]}, "guest_Voronoi_volume_A3": 13.5, "largest_move_of_the_host_A": 0.03, "guest_Bader_charge_e": 1.55}}], "at_the_interface": [{"form": "in place of Rh, 3.3 Å from the plane", "such_places_per_nm2": 15.99, "r²SCAN": {"site_without_the_guest": {"neighbours": "12 Rh at a mean 2.70 Å", "Voronoi_volume_A3": 13.8}, "guest_to_neighbours_A": {"Rh": [2.66, 2.66, 2.66, 2.67, 2.67, 2.67, 2.67, 2.67, 2.67, 2.73, 2.73, 2.73]}, "guest_Voronoi_volume_A3": 13.6, "largest_move_of_the_host_A": 0.03, "guest_Bader_charge_e": 1.55, "segregation_energy_eV": 0.15}}, {"form": "in place of Rh, 1.1 Å from the plane", "such_places_per_nm2": 15.99, "r²SCAN": {"site_without_the_guest": {"neighbours": "3 Ru at a mean 2.66 Å and 9 Rh at a mean 2.70 Å", "Voronoi_volume_A3": 13.7}, "guest_to_neighbours_A": {"Rh": [2.64, 2.64, 2.64, 2.67, 2.67, 2.67, 2.67, 2.67, 2.67], "Ru": [2.74, 2.74, 2.75]}, "guest_Voronoi_volume_A3": 13.6, "largest_move_of_the_host_A": 0.03, "guest_Bader_charge_e": 1.52, "segregation_energy_eV": 0.49}}], "lowest_form": {"segregation_energy_eV": {"r²SCAN": 0.15, "PBEsol": 0.12, "RPBE": 0.12}, "agreement": "The methods agree on the sign. In r²SCAN, PBEsol and RPBE the guest prefers the bulk. They span 0.03 eV, or 20% of the largest."}, "cohesion": {"method": "The cell is parted between its two materials by 13 Å of vacuum, with a dipole correction, and relaxed. The change in the work of separation is the guest's energy on the faces less that in its lowest form at the interface (Rice and Wang's measure), so a positive one strengthens it and a negative one embrittles it. This is ideal brittle parting, with no plasticity, and it matters only as far as the guest gathers there. r²SCAN relaxed 3 of the potential's forms on the faces. The two materials stay joined at the cell's second interface.", "lab_check": "This sort missed its lab check, of the sign of a guest's effect on adhesion. With the guest in the lowest form that counted on either face, r²SCAN (in some cases r²SCAN+rVV10) had the right sign in 12 of 13 cases where it lowers a measured adhesion, and in 6 of 11 where it raises one (3 of 11 before we found values on oxides' faces unsound, and stopped counting them). With the guest kept on the wire's face those were 9 of 13 and 9 of 11. Most of the measurements are loose, and a bare face can be far more reactive than a real one.", "doubts": ["Some of these results are doubtful; see the notes after them."], "with_the_guest_on_the_face_of_the_wire": {"form": "in place of Rh, 2.0 Å beneath the outermost plane of the face of Rh", "r²SCAN": {"site_without_the_guest": {"neighbours": "12 Rh at a mean 2.68 Å", "Voronoi_volume_A3": 13.5}, "guest_to_neighbours_A": {"Rh": [2.58, 2.59, 2.59, 2.66, 2.66, 2.66, 2.66, 2.66, 2.66, 2.74, 2.74, 2.74]}, "guest_Voronoi_volume_A3": 13.3, "largest_move_of_the_host_A": 0.03, "guest_Bader_charge_e": 1.57, "change_in_work_function_eV": -0.06, "segregation_energy_eV": -0.41}, "change_in_work_of_separation_eV_per_guest": {"r²SCAN": -0.56, "PBEsol": -0.52, "RPBE": -0.5}, "at_this_coverage": {"r²SCAN": {"J_m2": -0.12, "percent_of_the_clean_work": -2.3}}, "agreement": "The methods agree on the sign. In r²SCAN, PBEsol and RPBE it lowers the work of separation of the interface. They span 0.06 eV, or 11% of the largest."}, "with_the_guest_on_the_face_of_the_other_material": {"form": "added, 1.8 Å beyond the outermost plane of the face of Ru", "r²SCAN": {"guest_to_neighbours_A": {"Ru": [2.37, 2.37, 2.37]}, "largest_move_of_the_host_A": 0.1, "guest_Bader_charge_e": 1.11, "change_in_work_function_eV": -1.09, "segregation_energy_eV": 1.88}, "change_in_work_of_separation_eV_per_guest": {"r²SCAN": 1.73, "PBEsol": 1.63, "RPBE": 1.67}, "at_this_coverage": {"r²SCAN": {"J_m2": 0.37, "percent_of_the_clean_work": 7.2}}, "agreement": "The methods agree on the sign. In r²SCAN, PBEsol and RPBE it raises the work of this parting, which isn't the easiest. They span 0.10 eV, or 6% of the largest."}, "notes_on_the_results": {"doubts": ["In r²SCAN, on the faces, the cell without the guest is magnetic, which may be an artefact.", "The clean Rh parts more easily within itself, so this isn't where the joint would break, and its own atoms may also gain by staying on the other face."]}}, "structure": {"about": "The lowest form at the interface, relaxed in r²SCAN, in Å, from the guest outwards. The interface is normal to z.", "cell": [[8.062, 4.654, 0.0], [-8.062, 4.654, 0.0], [1.344, -0.776, 23.932]], "atoms": "Ti 0.00 0.00 0.00; Rh 0.00 -1.54 -2.17; Rh 1.34 0.77 -2.17; Rh -1.34 0.77 -2.17; Rh -1.33 2.31 0.02; Rh 1.33 2.31 0.02; Rh -2.67 0.00 0.02; Rh 2.67 0.00 0.02; Rh -1.33 -2.31 0.02; Rh 1.34 -2.31 0.02; Rh 0.00 1.55 2.25; Rh 1.34 -0.78 2.25; Rh -1.35 -0.78 2.25; Rh 2.68 -1.55 -2.17; Rh -2.69 -1.55 -2.17; Rh 0.00 3.10 -2.17; Rh 2.68 1.55 2.24; Rh -2.69 1.55 2.25; Rh 0.00 -3.10 2.24; Rh 1.34 -0.77 -4.37; Rh -1.34 -0.77 -4.37; Rh 0.00 1.55 -4.37; Rh -1.34 -3.88 -2.17; Rh 4.03 0.78 -2.17; Rh 2.69 3.10 -2.17; Rh -2.69 3.10 -2.17; Rh -4.03 0.78 -2.17; Rh -4.03 2.33 0.02; Rh 4.03 2.33 0.02; Rh 0.00 -4.65 0.02; Rh 1.34 3.88 2.25; Rh 4.03 -0.78 2.25; Rh 2.69 -3.10 2.25; Rh -4.03 -0.78 2.25; Ru 0.00 -1.55 4.42; Ru -1.34 0.78 4.42; Ru 1.35 0.78 4.42; Rh -5.37 0.00 0.02; Rh 5.37 0.00 0.02; Rh 0.00 -3.12 -4.39; Rh 2.70 1.56 -4.39; Rh -2.70 1.56 -4.39; Ru -2.69 -1.55 4.43; Ru 2.69 -1.55 4.43; Ru 0.00 3.11 4.43; Rh 4.03 -0.77 -4.36; Rh 1.34 3.87 -4.36; Rh -1.35 3.87 -4.36; Rh -4.03 -0.77 -4.36; Rh -2.68 -3.10 -4.36; Ru -1.34 -3.87 4.41; Ru 1.35 -3.87 4.41; Ru -4.03 0.78 4.41; Rh 5.37 1.55 2.25; Ru 4.03 0.78 4.41; Rh 0.00 0.00 -6.56; Ru 1.34 -0.77 6.53; Ru -1.34 -0.77 6.53; Ru 0.00 1.55 6.53; Rh -1.34 2.33 -6.56; Rh 1.34 2.33 -6.56; Rh 2.69 0.00 -6.56; Rh 1.34 -2.33 -6.56; Rh -2.69 0.00 -6.56; Rh -1.34 -2.33 -6.56; Rh -5.38 1.55 -4.36; Rh -6.72 0.78 -2.17; Ru -5.38 -1.55 4.41; Rh 6.72 -0.77 2.25; Ru 5.38 -1.55 4.41; Ru 0.00 -3.10 6.53; Ru 2.69 1.55 6.53; Ru -2.69 1.55 6.53; Ru 4.03 -0.78 6.53; Ru -4.03 -0.77 6.53; Ru 2.69 -3.10 6.53; Rh 0.00 4.65 -6.56; Rh -4.03 -2.33 -6.56; Rh -4.03 2.33 -6.56; Rh 5.37 0.00 -6.56; Rh -5.37 0.00 -6.56; Ru 5.37 1.55 6.53; Ru 0.00 -1.55 8.67; Ru -1.34 0.78 8.67; Ru 1.34 0.78 8.67; Rh 0.00 -1.55 -8.75; Rh 1.34 0.78 -8.75; Rh -1.34 0.78 -8.75; Ru -2.69 -1.55 8.67; Ru 2.69 -1.55 8.67; Ru 0.00 3.11 8.67; Rh 2.69 -1.55 -8.75; Rh 0.00 3.11 -8.75; Rh -2.69 -1.55 -8.75; Ru -6.72 -0.77 6.53; Ru 6.72 -0.77 6.53; Ru 1.34 -3.88 8.67; Ru -1.34 -3.88 8.67; Ru 4.03 0.78 8.67; Ru -4.03 0.78 8.67; Rh -1.34 -3.88 -8.75; Rh 4.03 0.78 -8.75; Rh -4.03 0.78 -8.75; Rh -2.69 3.10 -8.75; Ru -5.37 -1.55 8.67; Ru 5.37 -1.55 8.67; Rh -5.38 -1.55 -8.75; Ru 1.34 -0.78 10.79; Ru -1.34 -0.78 10.79; Ru 0.00 1.55 10.79; Rh -6.72 0.78 -8.75; Rh 1.34 -0.78 -10.98; Rh 0.00 1.55 -10.98; Rh -1.34 -0.78 -10.98; Ru 0.00 -3.10 10.79; Ru 2.69 1.55 10.79; Ru -2.69 1.55 10.79; Rh 0.00 -3.10 -10.98; Rh 2.69 1.55 -10.98; Rh -2.69 1.55 -10.98; Ru 2.69 -3.10 10.79; Ru 4.03 -0.78 10.79; Ru -4.03 -0.78 10.79; Rh 4.03 -0.78 -10.98; Rh 1.34 3.88 -10.98; Rh -1.34 3.88 -10.98; Rh -4.03 -0.78 -10.98; Ru 5.37 1.55 10.79; Rh 5.37 1.55 -10.98; Rh -5.37 1.55 -10.98; Ru 6.72 -0.78 10.79; Ru -6.72 -0.78 10.79"}, "run_times": ["relaxations with the learned potential PET-MAD, which propose the guest's sites, 3 runs (108 to 132 atoms): 81 to 168 s each on 16 vCPUs (AMD EPYC, Intel Xeon).", "r²SCAN relaxation, 8 runs (108 to 132 atoms): 90 to 1,101 s each on 8 vCPUs (AMD EPYC, AMD EPYC 9755, Intel Xeon).", "r²SCAN single point, with a search for lower electronic states, in the DFT code, 3 runs (108 to 132 atoms): 33 to 122 s each on one H200.", "PBEsol stresses of the perfect crystal, for its lattice, in the DFT code (1 atoms): 6 s on 16 vCPUs (AMD EPYC).", "PBEsol single point, with a search for lower electronic states, in the DFT code, 2 runs (108 atoms): 144 to 244 s each on 8 vCPUs (AMD EPYC).", "RPBE stresses of the perfect crystal, for its lattice, in the DFT code (1 atoms): 5 s on 16 vCPUs (AMD EPYC).", "RPBE single point, with a search for lower electronic states, in the DFT code, 2 runs (108 atoms): 247 to 356 s each on 8 vCPUs (AMD EPYC).", "r²SCAN single point, with a search for lower electronic states, in the DFT code, 3 runs (132 atoms): 706 to 1,411 s each on 16 vCPUs (AMD EPYC, Intel Xeon).", "PBEsol single point, with a search for lower electronic states, in the DFT code, 2 runs (132 atoms): 291 to 474 s each on 16 vCPUs (AMD EPYC, AMD EPYC 9R45).", "RPBE single point, with a search for lower electronic states, in the DFT code, 2 runs (132 atoms): 457 to 568 s each on 16 vCPUs (AMD EPYC, Intel Xeon 6975P-C).", "r²SCAN relaxation (132 atoms): 20 s on one H200.", "r²SCAN relaxation, 4 runs (132 to 133 atoms): 386 to 1,623 s each on 16 vCPUs (AMD EPYC, Intel Xeon).", "r²SCAN single point, with a search for lower electronic states, in the DFT code, 2 runs (132 to 133 atoms): 1,747 to 2,463 s each on 32 vCPUs (AMD EPYC, Intel Xeon).", "PBEsol single point, with a search for lower electronic states, in the DFT code, 2 runs (132 to 133 atoms): 41 to 48 s each on one H100.", "PBEsol single point, with a search for lower electronic states, in the DFT code (132 atoms): 1,099 s on 32 vCPUs (AMD EPYC 9755).", "RPBE single point, with a search for lower electronic states, in the DFT code, 2 runs (132 to 133 atoms): 44 to 51 s each on one H100.", "RPBE single point, with a search for lower electronic states, in the DFT code (132 atoms): 885 s on 32 vCPUs (Intel Xeon)."]}